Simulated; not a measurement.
{"formula": "Mg2CoSn", "space_group": "P6_3/mmc", "property": "magnetic moments under pressure", "method": {"name": "r²SCAN, from cells of slightly less and more volume with the shape and atoms relaxed, at 0 K", "program": "dft", "known_error": "In our tests of r²SCAN on three strongly magnetic metals, the net moment's fall with pressure was within 12% of the measured one in two of them, but three times too small in YFe₂, and in 29 crystals whose d ln m/d ln V was 1 or more, another meta-GGA found no magnetic order in half, and typically differed by a factor of two in the rest."}, "notes": ["The values leave out spin–orbit coupling.", "The remaining notes are on the crystal's structure and ground state.", "r²SCAN puts the magnetic metals Cr, Fe and Co too low in energy beside many of their compounds, so one that has been made can seem unstable, most of all where that element is among its competing phases.", "r²SCAN can give a metal moments that are too large, or that the real one lacks, and can choose the wrong order."], "caution": "The crystal's structure or ground state is in some doubt; see the notes after the results.", "values": {"log_moment_slope_with_log_volume": 5.57, "hydrostatic_bulk_modulus_GPa": 69.5}, "structure": {"cell": {"a": 4.412, "c": 8.635}, "sites": [["Mg", "4f", "1/3", "2/3", 0.5766], ["Co", "2c", "1/3", "2/3", 0.25], ["Sn", "2b", 0, 0, 0.25]], "relaxed_in": "r²SCAN", "starting_structure": "a calculated one from the Alexandria database"}, "ground_state": {"method": "r²SCAN", "program": "dft", "energy_above_hull_meV_per_atom": 164, "magnetic_order": "antiferromagnetic"}, "notes_on_the_results": {"notes": ["With 2% less and more volume (steps of 0.02 in ln V), and the shape and atoms relaxed, in the same magnetic order, the pressure changes by +1.45 and −1.32 GPa, which is a bulk modulus of 69.5 GPa. Each 1% of volume changes a by 0.25% and c by 0.50%.", "The integral of the spin density's size, which is 0.26 μB per atom, changes by −11.67% when squeezed and by +10.63% when stretched, so d ln m/d ln V is 5.57.", "The remaining notes are on the crystal's structure and ground state.", "In its magnetic order, a distortion strains the crystal by up to 0.3% and shifts atoms by up to 0.01 Å, which is averaged out in the structure that is given."]}, "run_times": {"this_property": ["r²SCAN relaxation in a fixed cell, 8 runs (16 atoms, 320 k-points, spin-polarised): from 15 s (1 step) to 71 s (4 steps) on 16 vCPUs, summing to 5.0 min."]}}